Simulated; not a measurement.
{"formula": "CuSnSbTe3", "space_group": "P2_1/m", "property": "electric field gradients and quadrupole couplings", "method": {"name": "r²SCAN+rVV10", "program": "dft", "known_error": "In our tests on 74 crystals, 83 quadrupole couplings of various elements lay typically 10% from the measured ones, and within 25% four times in five, though small ones can be far off."}, "notes": ["The gradients are for atoms at rest. Vzz is the tensor's principal value of largest size. A coupling is the size of eQVzz/h, for the isotope's tabulated quadrupole moment Q (Stone, IAEA, INDC(NDS)-0833, 2021). A site's number counts its element's sites in the structure's order.", "Spin–orbit coupling is left out, which can move the gradients at and beside Sn, Sb and Te. In our tests it moved some heavy elements' by next to nothing, and Bi's in Bi₂Se₃ by over half.", "The remaining notes are on the crystal's structure and ground state.", "r²SCAN+rVV10 puts Cu's and Ag's filled d levels too high, so such a compound's gap is typically 0.6 to 1.1 eV too narrow, and can close."], "caution": "Some of these results are doubtful; see the notes after them.", "structure": {"cell": {"a": 8.983, "b": 4.278, "c": 9.496, "beta": 104.01}, "sites": [["Cu", "2e", 0.0713, 0.25, 0.025], ["Sn", "2e", 0.1652, 0.25, 0.6825], ["Sb", "2e", 0.6585, 0.25, 0.6641], ["Te", "2e", 0.0917, 0.25, 0.3549], ["Te", "2e", 0.5693, 0.25, 0.3154], ["Te", "2e", 0.7703, 0.25, 0.9824]], "relaxed_in": "r²SCAN+rVV10", "starting_structure": "a calculated one from the Alexandria database"}, "values": {"sites": {"Cu": {"Vzz_1e21_V_per_m2": 5.27, "asymmetry": 0.47, "Vzz_axis": "at 83° to its shortest bond (to Cu)", "isotope": "63Cu", "quadrupole_coupling_size_MHz": 28.1, "highest_NQR_line_MHz": 14.5}, "Sn": {"Vzz_1e21_V_per_m2": -2.25, "asymmetry": 0.86}, "Sb": {"Vzz_1e21_V_per_m2": -2.96, "asymmetry": 0.18, "isotope": "121Sb", "quadrupole_coupling_size_MHz": 38.9, "highest_NQR_line_MHz": 11.6}, "Te1": {"Vzz_1e21_V_per_m2": -12.1, "asymmetry": 0.62}, "Te2": {"Vzz_1e21_V_per_m2": -32.1, "asymmetry": 0.05}, "Te3": {"Vzz_1e21_V_per_m2": 16.9, "asymmetry": 0.67}}}, "ground_state": {"method": "r²SCAN+rVV10", "program": "dft", "energy_above_hull_meV_per_atom": 57, "magnetic_order": "none"}, "notes_on_the_results": {"notes": ["By Löwdin's projections, Cu's d orbitals hold 9.80 electrons, and dxy + dx²−y² − (dxz + dyz)/2 − dz² is −0.07, with z along the axis of Vzz. These counts move charge from anions to cations, so they compare only between sites with like neighbours, and to about 0.03 electron. A positive imbalance makes Vzz more positive, but uneven p orbitals, which aren't counted, often outweigh it.", "At Sn, Sb, Te1, Te2 and Te3, a coarser mesh of k-points may change the gradient by up to a quarter, or by 0.04 × 10²¹ V/m² where it is small.", "Where the asymmetry is near 1, Vzz's sign and axis say little."]}, "run_times": {"this_property": ["r²SCAN+rVV10 single point with electric field gradients, 2 runs (12 atoms): 26 s (560 k-points) and 40 s (252 k-points) on 16 vCPUs (Intel Xeon).", "r²SCAN+rVV10 single point (12 atoms, 252 k-points): 52 s on 16 vCPUs (Intel Xeon).", "Together these used 31 vCPU-minutes."]}}